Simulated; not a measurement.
{"formula": "Cs2CeHgCl6", "space_group": "Pmmn", "property": "orbital make-up of the electronic states", "method": {"name": "r²SCAN+rVV10, with Löwdin's projections of the states", "program": "our DFT code", "known_error": "In our tests on 61 crystals, our DFT code and VASP agreed within 0.05 eV on a centre and 1 point on a share nine times in ten, but another choice of orbitals often changes a share by 10 to 60% of itself, and typically moves a centre by 0.1 eV, or by 0.3 for an early metal's d and 0.7 for a metal's p."}, "notes": ["Our DFT code projects the states on free atoms' orbitals, made orthogonal by Löwdin's method, and our own script averages over energy, so counts and shares are approximate.", "A shell's centre is the mean energy of the middle 80% of its filled states, over all its element's atoms, and its marks are the means around their 10% and 90% points. Its count includes its share of the bonds, so a formally empty shell has one too.", "Energies are from the valence-band top, and states are counted down to −12 eV, or −17 for Cs 5p, Ce 5d, Hg 5d and Cl 3p. A shell may have gaps between its marks, so its centre is a mean and needn't be a level. Weight in a distant band can pull a mark far out, and the centre too.", "The shares of the highest filled and the lowest empty state are means over any states that are degenerate with them. Those within 0.3 eV can differ, since a flatter band nearby can outweigh that state.", "The empty d shell of Cs isn't projected on, so the other atoms' shares take in part of that weight.", "The d shell of Ce is wide enough to take in part of the neighbours' states, so its weight in the filled states can be too high.", "These states are calculated without spin–orbit coupling, which would split Ce 4f, Cs 5p and Hg 5d."], "caution": "Some of these results are doubtful; see the notes after them.", "structure": {"origin_choice": 2, "cell": {"a": 7.397, "b": 11.126, "c": 9.367}, "sites": [["Cs", "4e", 0.25, 0.5092, 0.1985], ["Ce", "2a", 0.25, 0.25, 0.8157], ["Hg", "2b", 0.25, 0.75, 0.6733], ["Cl", "4e", 0.25, 0.0136, 0.8255], ["Cl", "4f", 0.0025, 0.25, 0.0184], ["Cl", "4f", 0.5068, 0.25, 0.6239]], "relaxed_in": "r²SCAN+rVV10", "starting_structure": "a calculated one from the Alexandria database"}, "values": {"filled_shells": {"Cs 5p": {"electrons_per_atom": 6.0, "centre_eV": -7.66, "lower_mark_eV": -7.7, "upper_mark_eV": -7.6}, "Ce 5d": {"electrons_per_atom": 2.0, "centre_eV": null, "lower_mark_eV": null, "upper_mark_eV": -2.8}, "Ce 4f": {"electrons_per_atom": 1.0, "centre_eV": -1.88, "lower_mark_eV": -2.6, "upper_mark_eV": -0.1}, "Hg 5d": {"electrons_per_atom": 10.0, "centre_eV": -4.31, "lower_mark_eV": -4.4, "upper_mark_eV": -3.9}, "Cl 3p": {"electrons_per_atom": 5.4, "centre_eV": -2.58, "lower_mark_eV": -3.5, "upper_mark_eV": -1.9}}, "shares_within_0.3_eV_of_the_valence_band_top_percent": {"Cl 3p": 14, "Ce 4f": 11, "Ce 5d": 2, "the rest": 73}, "shares_within_0.3_eV_of_the_conduction_band_bottom_percent": {"Ce 4f": 97, "Cl 3p": 3}, "shares_of_the_highest_filled_state_percent": {"Cl 3p": 16, "Ce 4f": 16, "Ce 5d": 1, "the rest": 67}, "shares_of_the_lowest_empty_state_percent": {"Ce 4f": 100}}, "ground_state": {"method": "r²SCAN+rVV10", "program": "our DFT code", "energy_above_hull_meV_per_atom": 148, "magnetic_order": "none"}, "notes_on_the_results": {"notes": ["Part of Ce 5d lies far down, among the s bands, which pull its lower mark down to −14.9 eV, and can pull its centre too, which comes out at −5.04 eV, so neither is given as a value.", "The highest energy at which Cs 5p holds most of the states is −7.56 eV, and the next band begins 3.15 eV above that.", "The rest of the states lies in shells that aren't named, such as most elements' outer s, or in no orbital, as between the atoms. At the valence-band top it is so large that the named shells are a poor description. Most metals' empty p shells aren't projected on, so their neighbours' counts and shares take in part of that weight.", "The remaining notes are on the crystal's structure and ground state.", "The crystal's strongest bonds, judged by their lengths, formed layers before its relaxation, and now form a three-dimensional network.", "At its size, the gap in r²SCAN+rVV10 is typically 20 to 40% too narrow, by our tests, and can be under half the real one."]}, "run_times": {"this_property": ["Our DFT code, r²SCAN+rVV10 single point with density of states (20 atoms, 36 k-points, 240-point k-mesh for the density of states): 1.9 min on 16 vCPUs (Intel Xeon)."]}}